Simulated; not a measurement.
{"formula": "La2Si3O9", "space_group": "P6_3/m", "property": "phonon spectrum", "method": {"name": "harmonic phonons by finite displacements in r²SCAN", "program": "The DFT code for the forces and phonopy 4.13 for the interpolation, with our own scripts for the force constants and sums", "known_error": "In our tests of r²SCAN on insulators without moments, the highest optical frequency at Γ, without any longitudinal shift, was typically 1.3% from the measured one (91 crystals) and the entropy at 298 K 1.2% (62), with nine in ten within about 6 and 4%, but one soft polar mode was 30% too low."}, "notes": ["The force constants are from frozen waves at 4 distinct wavevectors, on a superlattice that is at least 13 Å across.", "The LO–TO splitting is from Born charges and ε∞ found by perturbation theory with r²SCAN.", "The optical frequencies at Γ are without the shift of the longitudinal modes.", "The sums over the modes are given whether or not the crystal survives to each temperature, and leave out anharmonicity and thermal expansion.", "An instability between the calculated wavevectors could be missed, as could a weak one to a uniform strain.", "The Debye temperature is that of a Debye spectrum with the same mean frequency, and can lie far from the usual one, which rests on the sound waves.", "The dispersion's lines are in the reciprocal axes of the conventional cell, and run from Γ up to the wave that doubles the primitive cell. A point with * is interpolated, which is least sure for the lowest branches, and can make a real mode imaginary. At ζ = 0 the longitudinal modes have their shift for that direction.", "The remaining notes are on the crystal's structure and ground state.", "The gap in r²SCAN is typically 20 to 30% too narrow, by our tests."], "caution": "The crystal's structure or ground state is in some doubt; see the notes after the results.", "structure": {"cell": {"a": 6.786, "c": 10.161}, "sites": [["La", "4f", "1/3", "2/3", 0.0272], ["Si", "6h", 0.2738, 0.0398, 0.25], ["O", "6h", 0.0338, 0.7938, 0.25], ["O", "12i", 0.0419, 0.6362, 0.6175]], "relaxed_in": "r²SCAN", "starting_structure": "a calculated one from the Materials Project"}, "values": {"has_imaginary_modes": false, "highest_frequency_cm-1": 1088, "optical_frequencies_at_gamma_cm-1": [71, 71, 78, 91, 115, 115, 130, 130, 143, 143, 148, 148, 153, 161, 161, 164, 164, 171, 171, 186, 186, 196, 197, 197, 203, 218, 263, 290, 290, 297, 297, 299, 311, 332, 346, 346, 361, 361, 366, 366, 367, 367, 424, 424, 427, 427, 444, 452, 452, 456, 456, 478, 516, 518, 534, 561, 565, 610, 611, 738, 738, 741, 741, 899, 899, 914, 914, 934, 934, 936, 949, 949, 959, 963, 995, 997, 1022, 1022, 1023, 1023, 1079], "highest_longitudinal_frequency_at_gamma_cm-1": 1088, "frequencies_at_zone_boundary_cm-1": {"A": [43, 43, 43, 43, 73, 73, 116, 116, 130, 130, 130, 130, 146, 146, 146, 146, 154, 154, 154, 154, 165, 165, 195, 195, 195, 195, 215, 215, 257, 257, 294, 294, 294, 294, 305, 305, 353, 353, 353, 353, 368, 368, 368, 368, 390, 390, 425, 425, 425, 425, 454, 454, 454, 454, 504, 504, 529, 529, 563, 563, 611, 611, 740, 740, 740, 740, 904, 904, 904, 904, 943, 943, 943, 943, 961, 961, 996, 996, 1023, 1023, 1023, 1023, 1079, 1079], "L": [47, 47, 75, 75, 84, 84, 106, 106, 114, 114, 126, 126, 148, 148, 159, 159, 166, 166, 178, 178, 183, 183, 186, 186, 189, 189, 204, 204, 217, 217, 253, 253, 285, 285, 319, 319, 340, 340, 360, 360, 366, 366, 394, 394, 421, 421, 437, 437, 455, 455, 459, 459, 472, 472, 482, 482, 514, 514, 551, 551, 613, 613, 742, 742, 748, 748, 898, 898, 906, 906, 942, 942, 962, 962, 964, 964, 984, 984, 995, 995, 1030, 1030, 1063, 1063], "M": [50, 51, 62, 71, 81, 89, 92, 102, 113, 114, 132, 134, 139, 146, 161, 162, 172, 173, 175, 178, 180, 181, 182, 183, 187, 191, 198, 208, 217, 228, 251, 256, 282, 285, 310, 333, 335, 344, 359, 360, 361, 373, 396, 397, 403, 428, 437, 444, 455, 456, 460, 463, 465, 474, 474, 490, 501, 523, 549, 551, 613, 614, 734, 744, 746, 761, 892, 898, 926, 928, 931, 934, 937, 951, 960, 961, 984, 993, 994, 1018, 1030, 1031, 1036, 1078]}, "dispersion_cm-1": {"(ζ, 0, 0)": {"ζ = 0": [0, 0, 0, 71, 71, 78, 91, 115, 115, 130, 130, 143, 143, 148, 148, 153, 161, 164, 164, 171, 171, 186, 186, 196, 197, 197, 203, 214, 218, 263, 290, 290, 297, 298, 299, 311, 332, 346, 346, 361, 366, 366, 367, 367, 378, 424, 427, 427, 444, 452, 452, 456, 456, 478, 479, 516, 518, 534, 561, 565, 611, 611, 738, 741, 741, 774, 899, 914, 914, 924, 934, 934, 936, 949, 949, 959, 963, 995, 997, 1022, 1022, 1023, 1079, 1088], "ζ = 1/4*": [34, 38, 55, 64, 70, 80, 109, 120, 125, 128, 128, 133, 137, 143, 149, 150, 155, 162, 168, 169, 182, 183, 187, 188, 195, 197, 207, 212, 216, 236, 266, 271, 287, 290, 308, 327, 335, 350, 357, 359, 364, 371, 373, 388, 399, 420, 429, 432, 447, 451, 456, 459, 468, 469, 484, 509, 516, 521, 556, 557, 611, 611, 738, 741, 743, 768, 897, 904, 919, 926, 933, 934, 936, 950, 960, 962, 962, 994, 995, 1025, 1026, 1032, 1053, 1084], "ζ = 1/2": [50, 51, 62, 71, 81, 89, 92, 102, 113, 114, 132, 134, 139, 146, 161, 162, 172, 173, 175, 178, 180, 181, 182, 183, 187, 191, 198, 208, 217, 228, 251, 256, 282, 285, 310, 333, 335, 344, 359, 360, 361, 373, 396, 397, 403, 428, 437, 444, 455, 456, 460, 463, 465, 474, 474, 490, 501, 523, 549, 551, 613, 614, 734, 744, 746, 761, 892, 898, 926, 928, 931, 934, 937, 951, 960, 961, 984, 993, 994, 1018, 1030, 1031, 1036, 1078]}, "(ζ, ζ, 0)": {"ζ = 0": [0, 0, 0, 71, 71, 78, 91, 115, 115, 130, 130, 143, 143, 148, 148, 153, 161, 164, 164, 171, 171, 186, 186, 196, 197, 197, 203, 214, 218, 263, 290, 290, 297, 298, 299, 311, 332, 346, 346, 361, 366, 366, 367, 367, 378, 424, 427, 427, 444, 452, 452, 456, 456, 478, 479, 516, 518, 534, 561, 565, 611, 611, 738, 741, 741, 774, 899, 914, 914, 924, 934, 934, 936, 949, 949, 959, 963, 995, 997, 1022, 1022, 1023, 1079, 1088], "ζ = 1/3*": [14, 60, 67, 67, 84, 84, 97, 102, 102, 114, 130, 130, 155, 167, 167, 168, 168, 173, 174, 174, 178, 178, 180, 180, 184, 193, 196, 203, 222, 222, 261, 261, 272, 272, 305, 322, 343, 343, 361, 361, 371, 371, 401, 401, 420, 420, 451, 451, 452, 452, 460, 462, 468, 468, 470, 470, 500, 523, 548, 550, 612, 617, 738, 738, 755, 755, 892, 892, 929, 929, 931, 931, 939, 952, 958, 963, 992, 995, 1000, 1000, 1032, 1032, 1057, 1057], "ζ = 1/2": [50, 51, 62, 71, 81, 89, 92, 102, 113, 114, 132, 134, 139, 146, 161, 162, 172, 173, 175, 178, 180, 181, 182, 183, 187, 191, 198, 208, 217, 228, 251, 256, 282, 285, 310, 333, 335, 344, 359, 360, 361, 373, 396, 397, 403, 428, 437, 444, 455, 456, 460, 463, 465, 474, 474, 490, 501, 523, 549, 551, 613, 614, 734, 744, 746, 761, 892, 898, 926, 928, 931, 934, 937, 951, 960, 961, 984, 993, 994, 1018, 1030, 1031, 1036, 1078]}, "(0, 0, ζ)": {"ζ = 0": [0, 0, 0, 71, 71, 78, 91, 115, 115, 130, 130, 143, 143, 148, 148, 159, 161, 161, 164, 164, 171, 171, 186, 186, 196, 197, 197, 218, 263, 274, 290, 290, 297, 297, 299, 311, 332, 346, 346, 361, 361, 366, 366, 367, 367, 424, 424, 427, 427, 446, 452, 452, 456, 456, 478, 518, 520, 534, 561, 565, 611, 611, 738, 738, 741, 741, 899, 899, 914, 914, 934, 934, 949, 949, 959, 963, 995, 997, 1022, 1022, 1023, 1023, 1079, 1080], "ζ = 1/4*": [21, 21, 41, 63, 63, 87, 89, 119, 119, 134, 134, 144, 144, 146, 146, 150, 157, 157, 160, 160, 160, 169, 190, 190, 197, 197, 201, 228, 250, 269, 291, 291, 296, 296, 301, 309, 348, 348, 353, 358, 358, 367, 367, 367, 367, 424, 424, 426, 427, 427, 453, 453, 456, 456, 490, 515, 523, 533, 561, 564, 611, 611, 739, 739, 741, 741, 900, 900, 910, 910, 938, 938, 947, 947, 960, 962, 995, 996, 1022, 1022, 1023, 1023, 1079, 1080], "ζ = 1/2": [43, 43, 43, 43, 73, 73, 116, 116, 130, 130, 130, 130, 146, 146, 146, 146, 154, 154, 154, 154, 165, 165, 195, 195, 195, 195, 215, 215, 257, 257, 294, 294, 294, 294, 305, 305, 353, 353, 353, 353, 368, 368, 368, 368, 390, 390, 425, 425, 425, 425, 454, 454, 454, 454, 504, 504, 529, 529, 563, 563, 611, 611, 740, 740, 740, 740, 904, 904, 904, 904, 943, 943, 943, 943, 961, 961, 996, 996, 1023, 1023, 1023, 1023, 1079, 1079]}}, "density_of_states": {"bin_width_cm-1": 100, "percent_of_modes": [8, 24, 9, 12, 14, 5, 2, 5, 2, 14, 6]}, "mean_frequency_cm-1": 455, "mean_frequency_by_element_cm-1": {"La": 130, "Si": 591, "O": 482}, "debye_temperature_of_the_mean_frequency_K": 874, "widest_gap_cm-1": 117, "branch_groups": [{"branches": 58, "range_cm-1": [0, 534], "kinetic_energy_percent": {"O": 64, "La": 21, "Si": 15}}, {"branches": 2, "range_cm-1": [548, 565], "kinetic_energy_percent": {"O": 78, "Si": 22}}, {"branches": 2, "range_cm-1": [610, 617], "kinetic_energy_percent": {"O": 65, "Si": 34}}, {"branches": 4, "range_cm-1": [734, 774], "kinetic_energy_percent": {"Si": 54, "O": 46}}, {"branches": 18, "range_cm-1": [891, 1088], "kinetic_energy_percent": {"O": 68, "Si": 32}}], "zero_point_energy_meV_per_atom": 84.7, "vibrational_free_energy_meV_per_atom": {"50 K": 84, "100 K": 83, "200 K": 74, "298 K": 58, "600 K": -21, "1000 K": -179}, "vibrational_entropy_J_per_K_mol_atoms": {"50 K": 1.5, "100 K": 5.0, "200 K": 12.1, "298 K": 18.1, "600 K": 31.8, "1000 K": 43.5}, "isochoric_heat_capacity_J_per_K_mol_atoms": {"50 K": 3.0, "100 K": 7.3, "200 K": 13.2, "298 K": 16.9, "600 K": 21.9, "1000 K": 23.7}, "isochoric_specific_heat_at_298_K_J_per_g_K": 0.467, "mean_on_site_force_constant_N_per_m": {"La": 188, "Si": 742, "O": 307}, "rms_displacement_along_one_axis_at_298_K_Å": {"La": 0.089, "Si": 0.077, "O": 0.104}, "rms_displacement_along_one_axis_at_0_K_Å": {"La": 0.036, "Si": 0.042, "O": 0.06}, "rms_displacement_by_axis_at_298_K_Å": {"La": {"c": 0.085, "perpendicular to c": 0.091}, "Si": {"c": 0.078, "perpendicular to c": 0.076}, "O": {"c": 0.112, "perpendicular to c": 0.1}}}, "ground_state": {"method": "r²SCAN", "program": "dft", "energy_above_hull_meV_per_atom": 43, "magnetic_order": "none"}, "notes_on_the_results": {"notes": ["The zone's boundary is listed only where a wave doubles the cell. The softest mode there has 61% of its kinetic energy on La, 28% on O and 12% on Si, and moves the atoms mostly perpendicular to c.", "The remaining notes are on the crystal's structure and ground state.", "Learned potentials relaxed some other structures of this formula and put them higher, and DFT didn't calculate them, so one may still be lower."]}, "run_times": {"this_property": ["r²SCAN single point (28 atoms, 48 k-points): 24 s on 4 vCPUs (AMD EPYC).", "r²SCAN single point, 69 runs: from 12 s (28 atoms, 48 k-points) to 70 s (56 atoms, 24 k-points) on 16 vCPUs, summing to 33 min.", "r²SCAN DFPT permittivity and Born charges with their ground state (28 atoms, 48 k-points, further k-points of its own for the field's response): 12 s on 16 vCPUs (AMD EPYC).", "phonopy, phonon spectrum and thermal properties from given force constants (28 atoms): 15 s on 4 vCPUs (Intel Xeon).", "phonopy, phonon density of states from given force constants (28 atoms): 5 s on 4 vCPUs (Intel Xeon).", "phonopy, phonon dispersion from given force constants (28 atoms): 2 s on 4 vCPUs (Intel Xeon).", "Together these used 8.9 vCPU-hours."]}}